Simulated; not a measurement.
{"formula": "MgZn7Se8", "space_group": "F-43m", "property": "a dopant's or impurity's charge states, levels and formation energy", "of": {"defect": "interstitial Pd"}, "series": ["Guests between the atoms in MgZn7Se8 (F-43m)", "Pd between the atoms in different crystals"], "results": {"r²SCAN": {"method": {"name": "r²SCAN supercell at one k-point, searched from several starting structures in PBEsol, corrected for its size, and set against HSE06's band edges, with the energies of the states that are stable or nearly so from a larger supercell of 128 atoms", "program": "VASP 6.6.1 for the supercells and the alignment of the band edges, and our DFT code for the host's permittivities, gap in HSE06 and competing phases, with our own scripts for the search, the relaxations and the size correction", "known_error": "As it's run here, against 10 measured levels of interstitials (all in Si or Ge), this method was 0.08 eV off on average, or 7% of the gap (18% at worst), where guessing mid-gap is 27% off. Any that it didn't find in the gap (2) count as at its edge. That passed our mark. As it's run here, against 33 measured levels of 4d and 5d metals on a site (21 in Si or Ge), this method was 0.18 eV off on average, or 14% of the gap (35% at worst), and mostly too high, where guessing mid-gap is 26% off. Any that it didn't find in the gap (5) count as at its edge. That passed our mark. The tests of the method as it's run here weren't blind: the calculation, and our rules for which values count, were refined after results on those cases had been seen, though nothing was fitted to them. Formation energies were checked only for 8 interstitial 3d metals in Si, and were 0.43 eV (16%) from measured ones on average, and mostly too low.", "formation_energies": "They are VASP's, all lowered by 0.01 eV, which is our DFT code's difference from it on single points at a charge of 0, each with its own elements. That is because VASP's PAW files here are lighter."}, "values": {"host_band_gap_in_HSE06_eV": 2.5, "stable_charges": [2, 1, 0], "further_charges_may_be_stable": true, "transition_levels": [{"charges": "+2/+1", "above_valence_band_eV": 0.17, "below_conduction_band_eV": 2.32}, {"charges": "+1/0", "above_valence_band_eV": 0.77, "below_conduction_band_eV": 1.73}], "formation_energy_with_fermi_level_at_valence_band_top_eV": {"+2": 0.7, "+1": 0.87, "0": 1.64}, "formation_energy_with_fermi_level_in_mid_gap_eV": 1.64, "growth_for_these_energies": {"favours_the_defect": "most", "chemical_potentials_from_elements_at_0_K_eV": {"Pd": -0.17}, "in_equilibrium_with": ["the phases into which the crystal would decompose, in its place", "solid PdSe from the Materials Project", "solid Pd₂Zn from the Materials Project", "solid ZnSe from the Materials Project"]}, "unpaired_electrons": {"+2": 2, "+1": 1, "0": 0}, "capture_of_a_carrier": {"charge_before": 1, "captures": "electron", "zero_phonon_line_eV": 1.73, "relaxation_energy_eV": 0.5, "mean_phonon_energy_meV": null, "huang_rhys_factor": null, "classical_barrier_to_nonradiative_capture_eV": null, "emission_peak_if_radiative_eV": 1.22, "emission_width_at_300_K_eV": null}}, "bader_charges": {"method": "Bader's partition of r²SCAN's density in our DFT code, on VASP's structures and spins, in units of e. They are usually much smaller than formal charges.", "by_the_cell's_charge": {"+2": {"guest": 0.28, "nearest_neighbours": [{"element": "Zn", "count": 4, "mean_charge": 0.84, "in_the_perfect_crystal": 0.84}, {"element": "Se", "count": 6, "mean_charge": -0.85, "in_the_perfect_crystal": -0.94}]}, "+1": {"guest": 0.12, "nearest_neighbours": [{"element": "Zn", "count": 4, "mean_charge": 0.83, "in_the_perfect_crystal": 0.84}, {"element": "Se", "count": 6, "mean_charge": -0.89, "in_the_perfect_crystal": -0.94}]}, "0": {"guest": -0.21, "nearest_neighbours": [{"element": "Zn", "count": 3, "mean_charge": 0.82, "in_the_perfect_crystal": 0.84}, {"element": "Se", "count": 3, "mean_charge": -0.79, "in_the_perfect_crystal": -0.84}]}}}, "second_code": {"method": "Our DFT code repeated the stable states in r²SCAN as single points on VASP's structures and spins, with its own PAW files and its own energies of the elements. It then searched each for a lower electronic state, with the spin free and the atoms held. The structures, the band edges, any change in a larger supercell and any hydrogen-like estimate are taken from the first calculation, so those aren't checked.", "levels_above_valence_band": {"(+2/+1)": {"VASP_eV": 0.17, "dft_eV": 0.16, "difference_as_percent_of_the_gap": -0.5}, "(+1/0)": {"VASP_eV": 0.77, "dft_eV": 0.79, "difference_as_percent_of_the_gap": 0.6}}, "formation_energy_from_the_elements_in_mid_gap": {"VASP_eV": 1.48, "dft_eV": 1.47, "difference_as_percent": -1.0}, "search_by_charge": {"+2": "It found no state more than 0.05 eV lower.", "+1": "It found no state more than 0.05 eV lower.", "0": "It found no state more than 0.05 eV lower."}}, "g0w0": {"method": "Our DFT code ran G₀W₀ from r²SCAN, without spin–orbit coupling, on the host's own cell, with a k-mesh of 2×2×2, and on the defect's closed shells, with the supercell's 64 sites and one k-point. A closed shell's quasiparticle gives the level with the atoms held, and our own code corrects that for the cell's size, taking its charge as a point. VASP's energy of the relaxation that follows is added where an electron leaves, and subtracted where one arrives. A level that takes several electrons at once is the mean of its steps. These levels weren't converged in the cell's size or checked against measurements, and a d or f level can depend strongly on the functional from which G₀W₀ starts.", "host's_gap_eV": 2.88, "levels": {"(+1/0)": {"r²SCAN's_level_as_percent_of_HSE06's_gap": 31, "G₀W₀'s_level_above_its_valence_band_eV": 0.87, "as_percent_of_its_gap": 30, "steps": [{"from_charge": 0, "to_charge": 1, "G₀W₀'s_level_with_the_atoms_held_eV": 0.58, "r²SCAN's_relaxation_energy_eV": 0.29}]}}}}, "HSE06": {"method": {"name": "HSE06 supercell at one k-point, with the atoms relaxed from where r²SCAN left them after a search in PBEsol, and corrected for its size, with r²SCAN's changes of energy in a larger supercell of 128 atoms", "program": "Our DFT code, after the semilocal runs in VASP 6.6.1, with our own scripts for the search, the relaxations and the size correction", "known_error": "As it's run here, against 9 measured levels of interstitials (all in Si or Ge), this method was 0.13 eV off on average, or 12% of the gap (28% at worst), where guessing mid-gap is 26% off. Any that it didn't find in the gap (2) count as at its edge. That missed our pass mark, since it lacked over a fifth of the levels. It gave no value for 1 more. As it's run here, against 33 measured levels of 4d and 5d metals on a site (21 in Si or Ge), this method was 0.12 eV off on average, or 10% of the gap (32% at worst), and mostly too high, where guessing mid-gap is 26% off. Any that it didn't find in the gap (6) count as at its edge. That passed our mark. The tests of the method as it's run here weren't blind: the calculation, and our rules for which values count, were refined after results on those cases had been seen, though nothing was fitted to them."}, "values": {"host_band_gap_eV": 2.5, "stable_charges": [1, 0], "further_charges_may_be_stable": true, "transition_levels": [{"charges": "+1/0", "above_valence_band_eV": 0.82, "below_conduction_band_eV": 1.68}], "capture_of_a_carrier": {"charge_before": 1, "captures": "electron", "zero_phonon_line_eV": 1.68, "relaxation_energy_eV": 0.53, "mean_phonon_energy_meV": null, "huang_rhys_factor": null, "classical_barrier_to_nonradiative_capture_eV": null, "emission_peak_if_radiative_eV": 1.15, "emission_width_at_300_K_eV": null}}}, "DD-RSH-CAM": {"method": {"name": "DD-RSH-CAM supercell at one k-point, with the atoms relaxed from where r²SCAN left them after a search in PBEsol, and corrected for its size, with r²SCAN's changes of energy in a larger supercell of 128 atoms", "program": "Our DFT code, after the semilocal runs in VASP 6.6.1, with our own scripts for the search, the relaxations and the size correction", "known_error": "As it's run here, against 9 measured levels of interstitials (all in Si or Ge), this method was 0.23 eV off on average, or 20% of the gap (54% at worst), and mostly too high, where guessing mid-gap is 26% off. Any that it didn't find in the gap (2) count as at its edge. That missed our pass mark, since it lacked over a fifth of the levels. It gave no value for 1 more. As it's run here, against 31 measured levels of 4d and 5d metals on a site (21 in Si or Ge), this method was 0.17 eV off on average, or 13% of the gap (32% at worst), and mostly too high, where guessing mid-gap is 25% off. Any that it didn't find in the gap (6) count as at its edge. That passed our mark. It gave no value for 2 more. The tests of the method as it's run here weren't blind: the calculation, and our rules for which values count, were refined after results on those cases had been seen, though nothing was fitted to them."}, "values": {"host_band_gap_eV": 3.2, "stable_charges": [2, 1, 0], "further_charges_may_be_stable": true, "transition_levels": [{"charges": "+2/+1", "above_valence_band_eV": 0.21, "below_conduction_band_eV": 2.99}, {"charges": "+1/0", "above_valence_band_eV": 1.35, "below_conduction_band_eV": 1.85}], "capture_of_a_carrier": {"charge_before": 1, "captures": "electron", "zero_phonon_line_eV": 1.85, "relaxation_energy_eV": 0.46, "mean_phonon_energy_meV": null, "huang_rhys_factor": null, "classical_barrier_to_nonradiative_capture_eV": null, "emission_peak_if_radiative_eV": 1.38, "emission_width_at_300_K_eV": null}}}}, "agreement": "The functionals r²SCAN, HSE06 and DD-RSH-CAM agree that this defect can turn positive (a donor level), but not on its charges: in r²SCAN and DD-RSH-CAM it is stable at a charge of +2, +1 and 0; in HSE06 at +1 and 0. A level counts here however deep it is, and needn't dope the crystal. Further charges may be stable in each. Of the levels that can be compared, (+1/0) differs most: r²SCAN, HSE06 and DD-RSH-CAM put it 31%, 33% and 42% of the way up their gaps, and differ by 11% of the gap. These results aren't independent: the hybrids start from r²SCAN's structures and spins, or from each other's, and try no other charge, and r²SCAN takes HSE06's band edges.", "formation_energy_from_the_elements_in_mid_gap": {"about": "The guest comes from its element at 0 K, and any atom that it replaces returns to its own, so no compound limits their chemical potentials. The Fermi level is in the middle of HSE06's gap, and each method has its own lowest charge there. The elements have r²SCAN's structures and magnetic orders in each method, but for weak moments and moves worth under 0.05 eV, and any change that r²SCAN found in a larger supercell is added in each. Unless it's noted otherwise, the r²SCAN and rev-vdW-DF2 values are VASP's, shifted by our DFT code's difference from it on single points in r²SCAN. The HSE06 value comes from the same code and supercells as its levels, with no dispersion forces. The rev-vdW-DF2 value comes from single points in VASP on r²SCAN's structures and spins, at each charge within 0.5 eV of the lowest in r²SCAN. HSE06's and rev-vdW-DF2's formation energies haven't been checked against measurements. HSE06's value rests on elemental Pd, and a hybrid is poorly suited to a metal with partly filled d bands.", "r²SCAN": {"program": "VASP, shifted towards our DFT code", "charge": 0, "energy_eV": 1.47}, "HSE06": {"program": "our DFT code", "charge": 0, "energy_eV": 1.15, "by_charge_with_fermi_level_at_valence_band_top_eV": {"+1": 0.33, "0": 1.15}}, "rev-vdW-DF2": {"program": "VASP, shifted towards our DFT code", "charge": 0, "energy_eV": 1.54}, "agreement": {"on_the_sign": "they agree", "spread_eV": 0.39, "spread_as_percent_of_the_mean_size": 28}}, "explaining_quantities": {"about": "These are for the first supercell, and the charges that came out stable, except those whose energy is only an estimate. Each functional relaxes from the last one's structure, and stops once it's predicted to gain under 8 meV more (16 in r²SCAN, after its first step), so distances may be a few hundredths of an Å off its own minimum, or still the last one's. One k-point can split bonds that should be equal, by as much as 6% for a soft centre in a narrow gap, and so a splitting of that size doesn't show a real distortion. A guest's move off its site may be false too. Orbitals are Kohn–Sham ones at the supercell's one k-point, which misses the band edges, and count from that functional's own valence-band top with no correction for the cell's charge, so they aren't transition levels. The nearest atoms needn't all be bonded.", "host_band_edges_on_r²SCAN's_structure_with_the_mean_potentials_aligned": {"r²SCAN": {"valence_band_top_eV": 0.0, "conduction_band_bottom_eV": 1.95}, "HSE06": {"valence_band_top_eV": -0.34, "conduction_band_bottom_eV": 2.16}}, "host_static_permittivity_in_r²SCAN_principal_values": [9.2, 9.2, 9.2], "r²SCAN": {"moments_and_shares": "within VASP's atomic spheres", "by_charge": {"+2": {"nearest_atoms_Å": {"Zn": [2.68, 2.69, 2.69, 2.69], "Se": [2.78, 2.78, 2.79, 2.84, 2.84, 2.84]}, "largest_move_of_a_host_atom_Å": 0.22, "the_cell's_moment_μB": 2, "moment_on_the_guest_μB": 0.82, "highest_filled_orbital": {"eV": -0.18, "percent_on_the_guest": 5}, "lowest_empty_orbital": {"eV": 0.32, "percent_on_the_guest": 50}}, "+1": {"no_atom_moved_in_this_functional": true, "nearest_atoms_Å": {"Zn": [2.61, 2.61, 2.62, 2.62], "Se": [2.73, 2.75, 2.87, 2.89, 2.91, 2.93]}, "largest_move_of_a_host_atom_Å": 0.18, "the_cell's_moment_μB": 1, "moment_on_the_guest_μB": 0.53, "highest_filled_orbital": {"eV": 0.31, "percent_on_the_guest": 56}, "lowest_empty_orbital": {"eV": 0.7, "percent_on_the_guest": 60}}, "0": {"nearest_atoms_Å": {"Zn": [2.48, 2.5, 2.5], "Se": [2.54, 2.55, 2.57]}, "largest_move_of_a_host_atom_Å": 0.2, "the_cell's_moment_μB": 0, "highest_filled_orbital": {"eV": 0.5, "percent_on_the_guest": 42}, "lowest_empty_orbital": {"eV": 2.7, "percent_on_the_guest": 5}}}}, "HSE06": {"moments_and_shares": "Hirshfeld's and Voronoi's, in our DFT code", "by_charge": {"+1": {"nearest_atoms_Å": {"Zn": [2.65, 2.65, 2.65, 2.65], "Se": [2.71, 2.73, 2.86, 2.89, 2.9, 2.93]}, "largest_move_of_a_host_atom_Å": 0.21, "the_cell's_moment_μB": 1, "moment_on_the_guest_μB": 0.58, "highest_filled_orbital": {"eV": 0.13, "percent_on_the_guest": 31}, "lowest_empty_orbital": {"eV": 1.57, "percent_on_the_guest": 53}}, "0": {"nearest_atoms_Å": {"Zn": [2.5, 2.51, 2.51], "Se": [2.51, 2.51, 2.53]}, "largest_move_of_a_host_atom_Å": 0.16, "the_cell's_moment_μB": 0, "highest_filled_orbital": {"eV": 0.46, "percent_on_the_guest": 28}, "lowest_empty_orbital": {"eV": 3.28, "percent_on_the_guest": 3}}}}, "DD-RSH-CAM": {"moments_and_shares": "Hirshfeld's and Voronoi's, in our DFT code", "by_charge": {"+2": {"nearest_atoms_Å": {"Zn": [2.73, 2.73, 2.73, 2.73], "Se": [2.75, 2.75, 2.75, 2.79, 2.79, 2.79]}, "largest_move_of_a_host_atom_Å": 0.26, "the_cell's_moment_μB": 2, "moment_on_the_guest_μB": 1.0, "highest_filled_orbital": {"eV": -0.23, "percent_on_the_guest": 1}, "lowest_empty_orbital": {"eV": 1.67, "percent_on_the_guest": 46}}, "+1": {"nearest_atoms_Å": {"Zn": [2.66, 2.66, 2.66, 2.67], "Se": [2.72, 2.73, 2.85, 2.88, 2.89, 2.93]}, "largest_move_of_a_host_atom_Å": 0.22, "the_cell's_moment_μB": 1, "moment_on_the_guest_μB": 0.68, "highest_filled_orbital": {"eV": 0.01, "percent_on_the_guest": 22}, "lowest_empty_orbital": {"eV": 2.64, "percent_on_the_guest": 59}}, "0": {"nearest_atoms_Å": {"Zn": [2.49, 2.5, 2.5], "Se": [2.52, 2.52, 2.53]}, "largest_move_of_a_host_atom_Å": 0.16, "the_cell's_moment_μB": 0, "highest_filled_orbital": {"eV": 0.43, "percent_on_the_guest": 25}, "lowest_empty_orbital": {"eV": 3.98, "percent_on_the_guest": 3}}}}}, "structure": {"host": {"relaxed_in": "r²SCAN", "relaxed_by": "our DFT code", "cell": {"a": 11.404}, "sites": [["Mg", "4a", 0, 0, 0], ["Zn", "4b", 0.5, 0.5, 0.5], ["Zn", "24g", 0.0001, 0.25, 0.25], ["Se", "16e", 0.128, 0.128, 0.128], ["Se", "16e", 0.6251, 0.6251, 0.6251]], "starting_structure": "an ordered model of a disordered alloy, made by putting other elements into a structure from the Materials Project or the Crystallography Open Database and relaxing it with the learned potential PET-OMat"}, "defect_in_r²SCAN": {"supercell_vectors_Å": [[0.0, 11.404, 0.0], [-11.404, 0.0, 0.0], [0.0, 0.0, 11.404]], "the_16_nearest_atoms_from_the_guest_by_charge_Å": {"+2": [["Zn", 1.54, 1.55, 1.56], ["Zn", 1.57, -1.55, -1.55], ["Zn", -1.55, -1.54, 1.57], ["Zn", -1.55, 1.57, -1.54], ["Se", -0.04, -2.78, -0.04], ["Se", -2.78, -0.03, -0.05], ["Se", -0.04, -0.03, -2.79], ["Se", 2.84, 0.01, 0.0], ["Se", 0.0, 0.01, 2.84], ["Se", 0.0, 2.84, 0.0], ["Mg", 1.45, -4.27, 1.44], ["Mg", -4.27, 1.45, 1.44], ["Mg", 1.45, 1.45, -4.28], ["Zn", 4.28, 1.47, -1.46], ["Zn", 1.46, 4.28, -1.46], ["Zn", -1.46, -1.46, -4.29]], "+1": [["Zn", 1.54, 1.55, 1.43], ["Zn", -1.54, -1.55, 1.43], ["Zn", 1.54, -1.55, -1.45], ["Zn", -1.54, 1.56, -1.45], ["Se", -0.03, -0.03, -2.73], ["Se", 0.0, 0.01, 2.75], ["Se", -2.87, -0.04, -0.05], ["Se", -0.04, -2.89, -0.05], ["Se", 2.91, 0.01, -0.02], ["Se", 0.01, 2.93, -0.02], ["Zn", 1.44, -1.44, 4.23], ["Zn", -1.44, 1.45, 4.23], ["Mg", 1.43, 1.43, -4.25], ["Zn", -1.44, -1.44, -4.25], ["Mg", -4.29, 1.45, 1.43], ["Mg", 1.45, -4.3, 1.44]], "0": [["Zn", -0.78, -2.23, 0.76], ["Zn", -0.77, 0.8, -2.24], ["Zn", 2.24, 0.79, 0.79], ["Se", -2.32, -0.72, -0.75], ["Se", 0.76, -0.71, 2.33], ["Se", 0.75, 2.34, -0.75], ["Mg", 2.06, -2.01, -2.05], ["Se", -2.12, 2.17, 2.13], ["Se", 0.66, -3.6, -0.66], ["Se", 0.66, -0.62, -3.64], ["Se", 3.64, -0.61, -0.66], ["Zn", -3.6, 0.77, 0.72], ["Zn", -0.71, 0.77, 3.61], ["Zn", -0.72, 3.64, 0.71], ["Se", -2.16, -3.59, 2.16], ["Se", -2.15, 2.19, -3.62]]}}}, "notes": {"on all the methods": ["Charges from +4 to 0 were calculated, in a supercell of 64 atoms whose images lie 11.4 Å apart. There, at one mean-value k-point, away from Γ, VASP relaxed 124 defect structures with PBEsol, and then, with r²SCAN, the best at each charge that the defect held. A relaxation stops, often at its first step in the second functional, once it is predicted to gain under 4 meV more in the first or 8 meV in the second (16 after its first step), and that gain is counted. One that runs out of steps may have up to 50 meV left. The size correction (after Kumagai and Oba) uses a static permittivity of 9.2. Of the structures in PBEsol, 72 began from random places, at charges of +2, +1 and 0. An earlier best structure at each such charge was also relaxed further in PBEsol, towards a tolerance of 0.2 meV. Where PBEsol left other forms near the best there, the lowest few were relaxed in r²SCAN too. Last, five in PBEsol began from the best structure of a nearby charge. That stage found no clearly lower state that is counted. Since the first supercell's size can decide between close structures, five more of them, at charges of +2, +1 and 0, were relaxed in r²SCAN in a larger one too. No clearly lower state came of that.", "Only its likeliest places and some random ones were calculated, so a lower one may have been missed.", "A guest that takes a host atom's site, and leaves that atom between the others, can count as this defect too, but the search often misses such forms. The values aren't compared with those of the two as separate defects, which may cost less.", "Only the nearest neighbours are listed, so longer bonds may be left out.", "Every value leaves out spin–orbit coupling, which in r²SCAN narrows the host's gap by 0.12 eV (6%).", "The host was relaxed with its symmetry kept. On a coarser k-mesh that both codes took, VASP's gap with the supercell's PAW files differs from our DFT code's in HSE06 by −0.019 eV (−0.7%), and in DD-RSH-CAM by −0.023 eV (−0.7%).", "DD-RSH-CAM's share of exact exchange comes from the electronic permittivity in r²SCAN, and wasn't made self-consistent. Fitted to the screening in the random-phase approximation on r²SCAN's bands, its inverse range is 1.22 Å⁻¹.", "The search can still miss a lower structure. In 91 settled defects of a random sample, twelve further random starting structures at each charge that they held lowered the least energy at some Fermi level by over 0.1 eV in 11, in r²SCAN's first supercell. The median of those falls was 0.4 eV (17% of the gap), and the largest 1.9 eV. Counting unstable charges too, 27 of 424 states fell by over 0.1 eV. This record's search had one more round than was tested there, and how often that still misses a structure wasn't measured.", "To scale any error here, 0.1 eV is 4% of this crystal's gap in HSE06. The tests and other runs of ours that the methods' notes cite mostly used earlier builds of the programs."], "on r²SCAN": ["Aligned by the mean electrostatic potential, HSE06's valence-band top lies 0.34 eV below r²SCAN's, and its conduction-band bottom 0.20 eV above r²SCAN's, whose gap is 1.95 eV with the supercell's settings. Unless it is said below, a deep level stays put while those edges move, so its depth changes by that edge's shift.", "With r²SCAN, VASP also relaxed the states that are stable or nearly so in a larger supercell, of 128 atoms whose images lie 16.1 Å apart, and corrected them likewise. That changed their energies by +0.06 eV at +2, +0.02 eV at +1 and +0.02 eV at 0. The results include those changes, while the structures and the relaxation that follows a capture are the first cell's. Any other charge takes the change of the nearest one that was repeated. Counting from the valence-band top, the first cell alone gave (+2/+1) at 0.21 eV; (+1/0) at 0.77 eV.", "At a charge of +2, with two unpaired electrons and 50% of the atoms' spin on one Pd, it has 4 Zn at 2.69 Å and 6 Se at 2.78 to 2.84 Å. At a charge of +1, with one unpaired electron and 62% of the atoms' spin on one Pd, it has 4 Zn at 2.62 Å and 6 Se at 2.73 to 2.93 Å. At a charge of 0, it has 3 Zn at 2.49 Å and 3 Se at 2.54 to 2.57 Å.", "These energies put the crystal 8 meV per atom above its competing phases of other formulas, which is within the functional's error, so it is taken as level with them, which narrows the chemical potentials' range or fixes them. From its element at 0 K, whatever else that would form, it costs 0.17 eV less.", "At a charge of +1 the defect can capture an electron from the conduction-band bottom, which frees 1.73 eV. The atoms then rearrange, by 42.8 amu^½ Å in mass-weighted distance, and give 0.50 eV to phonons, so the emission peaks at 1.22 eV. Of that relaxation, 0.09 eV is the correction for the cell's size, mostly for the ions' polarisation beyond it. The motion and its forces are only those within the cell. An atom moves by 1.5 Å or more, even to the nearest copy of the final structure. Any error in HSE06's gap passes into these energies. So this capture's relaxation probably includes a step from one well to another, which one pair of parabolas doesn't describe, and no phonon energy, Huang–Rhys factor, barrier or width is given. This isn't the light of a transition within Pd's own d or f shells, which wasn't calculated. In our tests of an earlier version of this method in GaN, emission peaks were 0.15 to 0.9 eV too low, or 4 to 26% of its gap.", "Where Pd has a partly filled d or f shell, its levels are less sure, since r²SCAN misplaces such a shell. No run was made at a negative charge, since the search stops where PBEsol shows no level of the defect's own for more electrons, so such a state isn't ruled out. That near the valence-band top, and at so high a charge, (+2/+1) may not lie in the gap at all, given the error of the correction for the cell's size.", "With the Fermi level at the valence-band top, the formation energy is 2.87 eV at a charge of +4. By these runs that charge is never stable, and in a larger cell the defect may not keep it.", "The level (+2/+1) lies inside r²SCAN's own valence band, and would leave the gap if it moved with that edge to HSE06's. HSE06 often makes so wide a gap too narrow, by a few tenths of an eV or, in the widest, by over 2 eV, so levels may lie further from one edge or both than is given, and one just inside the true gap may be missed. The edges' error also passes into the formation energies of charged states, and of those with a shallow or localised carrier.", "The chemical potentials rest on energies at 0 K in r²SCAN, by our DFT code, of the elements, the host and any competing phases, each relaxed within its symmetry and searched for lower magnetic states in small cells. Those phases were picked from lists of known and predicted crystals by earlier calculations and learned potentials' estimates, so one may have been missed. Unmeasured cells that seem to be only the host with a little of the guest weren't counted."], "on HSE06": ["Our DFT code then relaxed the perfect cell and four of the defect's structures in HSE06, on the same lattice. The perfect cell's atoms hardly moved. The valence-band top and the gap of 2.50 eV are HSE06's by our DFT code for the crystal's own cell, whose atoms were relaxed likewise, but on a k-mesh and with its symmetry kept. That hardly changed the gap.", "At each structure's end our DFT code searched for a lower electronic state, with the net spin free. The atoms were held in that search, so it can miss a state that is lower only once they have moved. For the states that count it found none more than 0.03 eV lower.", "With r²SCAN, VASP also relaxed the states that are stable or nearly so in a larger supercell, of 128 atoms whose images lie 16.1 Å apart, and corrected them likewise. That changed their energies by +0.06 eV at +2, +0.02 eV at +1 and +0.02 eV at 0. HSE06 wasn't run in that cell, and its energies at those charges are given the same changes. Any other charge takes the change of the nearest one that was repeated.", "As the Fermi level rises through the gap, the defect's charge goes from +1 to 0. (+1/0) lies 0.82 eV above the valence-band top and 1.68 eV below the conduction-band bottom. No negative state was found to be stable in the gap.", "Counting from the valence-band top, the study from r²SCAN's energies, in the same gap, has (+2/+1) at 0.17 eV; (+1/0) at 0.77 eV.", "At a charge of +1, with one unpaired electron and 58% of the atoms' spin on one Pd, it has 4 Zn at 2.65 Å and 6 Se at 2.71 to 2.93 Å. At a charge of 0, it has 3 Zn at 2.50 Å and 3 Se at 2.52 Å.", "The defect's own relaxation in HSE06 gained 0.06 eV at +4, 0.02 eV at +2, 0.01 eV at +1 and 0.02 eV at 0.", "At a charge of +1 the defect can capture an electron from the conduction-band bottom, which frees 1.68 eV. The atoms then rearrange, by 42.9 amu^½ Å in mass-weighted distance, and give 0.53 eV to phonons, so the emission peaks at 1.15 eV. Of that relaxation, 0.09 eV is the correction for the cell's size, mostly for the ions' polarisation beyond it. The motion and its forces are only those within the cell. An atom moves by 1.5 Å or more, even to the nearest copy of the final structure. Any error in HSE06's gap passes into these energies. So this capture's relaxation probably includes a step from one well to another, which one pair of parabolas doesn't describe, and no phonon energy, Huang–Rhys factor, barrier or width is given. This isn't the light of a transition within Pd's own d or f shells, which wasn't calculated. This hybrid's light, as it's calculated here, wasn't checked against measurement.", "Where Pd has a partly filled d or f shell, its levels are less sure, since its starting structures and spins come from semilocal functionals, and a hybrid too can misplace such a shell. No run was made at a negative charge, since the search stops where PBEsol shows no level of the defect's own for more electrons, so such a state isn't ruled out.", "HSE06 often makes so wide a gap too narrow, by a few tenths of an eV or, in the widest, by over 2 eV, so levels may lie further from one edge or both than is given, and one just inside the true gap may be missed."], "on DD-RSH-CAM": ["Our DFT code then relaxed the perfect cell and four of the defect's structures in DD-RSH-CAM, on the same lattice. The perfect cell's atoms moved by up to 0.01 Å, which gained 0.02 eV, and the defect's structures were given the same moves beforehand. The valence-band top and the gap of 3.20 eV are DD-RSH-CAM's by our DFT code for the crystal's own cell, whose atoms were relaxed likewise, but on a k-mesh and with its symmetry kept. That hardly changed the gap. DD-RSH-CAM's share of exact exchange falls from 100% at short range to 16% at long range, which is the inverse of the crystal's electronic permittivity, and is half way between at 0.4 Å.", "At each structure's end our DFT code searched for a lower electronic state, with the net spin free. The atoms were held in that search, so it can miss a state that is lower only once they have moved. At a charge of +4 it found a state 0.04 eV lower, with a net moment of 0.0 μB, which isn't counted, since a carrier is in a band or a wide orbital there, which gains too much by exchange with itself in so small a cell.", "With r²SCAN, VASP also relaxed the states that are stable or nearly so in a larger supercell, of 128 atoms whose images lie 16.1 Å apart, and corrected them likewise. That changed their energies by +0.06 eV at +2, +0.02 eV at +1 and +0.02 eV at 0. DD-RSH-CAM wasn't run in that cell, and its energies at those charges are given the same changes. Any other charge takes the change of the nearest one that was repeated.", "As the Fermi level rises through the gap, the defect's charge goes from +2 to +1, then 0. (+2/+1) lies 0.21 eV above the valence-band top and 2.99 eV below the conduction-band bottom. (+1/0) lies 1.35 eV above the valence-band top and 1.85 eV below the conduction-band bottom. No negative state was found to be stable in the gap.", "Counting from the valence-band top, the study from r²SCAN's energies, in HSE06's gap of 2.5 eV, has (+2/+1) at 0.17 eV; (+1/0) at 0.77 eV. That puts (+2/+1) 2.32 eV and (+1/0) 1.73 eV below HSE06's conduction-band bottom.", "At a charge of +2, with two unpaired electrons and 50% of the atoms' spin on one Pd, it has 4 Zn at 2.73 Å and 6 Se at 2.75 to 2.79 Å. At a charge of +1, with one unpaired electron and 68% of the atoms' spin on one Pd, it has 4 Zn at 2.66 Å and 6 Se at 2.72 to 2.93 Å. At a charge of 0, it has 3 Zn at 2.50 Å and 3 Se at 2.52 Å.", "The defect's own relaxation in DD-RSH-CAM gained 0.09 eV at +4, 0.06 eV at +2, 0.03 eV at +1 and 0.03 eV at 0.", "At a charge of +1 the defect can capture an electron from the conduction-band bottom, which frees 1.85 eV. The atoms then rearrange, by 43.0 amu^½ Å in mass-weighted distance, and give 0.46 eV to phonons, so the emission peaks at 1.38 eV. Of that relaxation, 0.10 eV is the correction for the cell's size, mostly for the ions' polarisation beyond it. The motion and its forces are only those within the cell. An atom moves by 1.5 Å or more, even to the nearest copy of the final structure. Any error in DD-RSH-CAM's gap passes into these energies. So this capture's relaxation probably includes a step from one well to another, which one pair of parabolas doesn't describe, and no phonon energy, Huang–Rhys factor, barrier or width is given. This isn't the light of a transition within Pd's own d or f shells, which wasn't calculated. This hybrid's light, as it's calculated here, wasn't checked against measurement.", "Where Pd has a partly filled d or f shell, its levels are less sure, since its starting structures and spins come from semilocal functionals, and a hybrid too can misplace such a shell. No run was made at a negative charge, since the search stops where PBEsol shows no level of the defect's own for more electrons, so such a state isn't ruled out. That near the valence-band top, and at so high a charge, (+2/+1) may not lie in the gap at all, given the error of the correction for the cell's size."]}, "run_times": ["HSE06 single point, with a search for lower states, in our DFT code, 2 runs (64 to 65 atoms): 173 to 500 s each on 8 vCPUs (Intel Xeon).", "HSE06 relaxation, with a search for lower states, in our DFT code, 6 runs (64 to 65 atoms): 137 to 2,595 s each on 8 vCPUs (AMD EPYC, Intel Xeon).", "HSE06 band edges of the host in our DFT code, 2 runs (16 atoms): 35 to 50 s each on 16 vCPUs (AMD EPYC, Intel Xeon).", "HSE06 relaxation of the host's own cell in our DFT code (16 atoms): 105 s on 8 vCPUs (Intel Xeon).", "DD-RSH-CAM single point, with a search for lower states, in our DFT code, 2 runs (64 to 65 atoms): 267 to 1,095 s each on 8 vCPUs (Intel Xeon).", "DD-RSH-CAM relaxation, with a search for lower states, in our DFT code, 6 runs (64 to 65 atoms): 589 to 3,004 s each on 8 vCPUs (Intel Xeon).", "DD-RSH-CAM band edges of the host in our DFT code, 2 runs (16 atoms): 53 to 81 s each on 16 vCPUs (AMD EPYC, Intel Xeon).", "DD-RSH-CAM relaxation of the host's own cell in our DFT code (16 atoms): 224 s on 8 vCPUs (Intel Xeon).", "HSE06 single point of a reference in our DFT code (1 atoms): 12 s on 8 vCPUs (AMD EPYC).", "r²SCAN single point, with a search for lower states, in our DFT code, 4 runs (64 to 65 atoms): 57 to 264 s each on 8 vCPUs (AMD EPYC, Intel Xeon).", "r²SCAN single point of a reference in our DFT code (1 atoms): 8 s on 8 vCPUs (Intel Xeon).", "G₀W₀ of the host in our DFT code (16 atoms): 23 s on 16 vCPUs (AMD EPYC).", "G₀W₀ of a doped supercell in our DFT code (65 atoms): 83 s on 16 vCPUs (AMD EPYC)."]}